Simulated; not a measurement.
{"formula": "InGa3N4", "space_group": "P-43m", "property": "surface energy and band edges", "of": {"face": "(1 1 0)", "terminations": ["N, with 2 Ga at 0.09 Å beneath it as cut", "InGaN2, with N at 1.54 Å beneath it as cut"]}, "method": {"name": "r²SCAN on a slab, with HSE06 for the band edges that are marked so", "program": "dft", "known_error": "In our tests on ten faces, ionisation energies were on average 0.4 eV off in HSE06 and 0.8 in r²SCAN, and up to 1.1 and 1.7 too low (MgO), and seven faces' affinities 0.3 and 0.4 eV off on average, and up to 0.9 and 1.2; the surface energy is untested."}, "notes": ["The band edges are the crystal's own, and leave out the face's states in the gap, which either side may hold.", "The cut breaks 9.9 Ga–N (1.97 Å) and 3.3 In–N (2.12 Å) bonds per nm², for the two new faces together.", "The slab's two sides differ, so its energy and stress are their means, and any pair of numbers is in the order of the terminations.", "The slab is bare and stoichiometric. A learned potential (PET-OMat) chose its cut and starting positions, from which r²SCAN relaxed it, with its middle held. A reconstruction may have been missed.", "The remaining notes are on the crystal's structure and ground state.", "The gap in r²SCAN is typically 20 to 30% too narrow, by our tests."], "values": {"mean_surface_energy_J_per_m2": 1.78, "ionisation_energy_eV": [6.09, 5.48], "electron_affinity_eV": [4.73, 4.12], "ionisation_energy_hse06_eV": [6.53, 5.87], "electron_affinity_hse06_eV": [4.38, 3.73], "filled_surface_states_above_valence_top_eV": 0.12, "mean_tensile_surface_stress_averaged_over_directions_N_per_m": -0.3, "outer_atoms_move_out_from_slab_middle_A": [{"N": 0.01}, {"Ga": -0.26, "In": -0.05, "N": -0.01}]}, "structure": {"cell": {"a": 4.623}, "sites": [["In", "1a", 0, 0, 0], ["Ga", "3c", 0, 0.5, 0.5], ["N", "4e", 0.2645, 0.2645, 0.2645]], "relaxed_in": "r²SCAN", "starting_structure": "a calculated one from the Alexandria database", "slab": {"atoms": 48, "thickness_A": 19.6, "surface_cell": {"a": 4.62, "b": 6.54, "gamma": 90.0}}}, "ground_state": {"method": "r²SCAN", "program": "dft", "energy_above_hull_meV_per_atom": 55, "magnetic_order": "none"}, "run_times": {"this_property": ["The learned potential PET-OMat, first guess at the structure, which DFT may not use (8 atoms): 8 s on 4 vCPUs (AMD EPYC).", "The learned potential PET-OMat, screening and relaxations of candidate slabs, 5 runs (at most 128 atoms): from 47 s (1 face) to 4.2 min (9 faces) on 16 vCPUs, summing to 16 min.", "r²SCAN single point, 13 runs (cell with vacuum): from 22 s (48 atoms, 20 k-points) to 5.2 min (88 atoms, 81 k-points) on 16 vCPUs (AMD EPYC), summing to 24 min.", "r²SCAN single point, 8 runs: from 7 s (8 atoms, 120 k-points) to 63 s (8 atoms, 2,025 k-points) on 4 vCPUs (AMD EPYC), summing to 3.2 min.", "r²SCAN single point, 4 runs: from 7 s (8 atoms, 160 k-points) to 1.9 min (16 atoms, 1,080 k-points) on 4 vCPUs (Intel Xeon), summing to 3.6 min.", "r²SCAN single point (16 atoms, 1,125 k-points): 5 s on one H100 GPU.", "r²SCAN single point (8 atoms, 3,483 k-points): 2.4 min on 16 vCPUs (Intel Xeon).", "r²SCAN relaxation in a fixed cell (32 atoms, 12 k-points, cell with vacuum, 5 steps): 33 s on 4 vCPUs (AMD EPYC 9R45).", "r²SCAN relaxation in a fixed cell (48 atoms, 12 k-points, cell with vacuum, 5 steps): 29 s on 16 vCPUs (AMD EPYC).", "r²SCAN single point with band energies (48 atoms, 20 k-points, bands at 22 k-points, cell with vacuum): 40 s on 16 vCPUs (AMD EPYC).", "r²SCAN single point with band energies, 2 runs (8 atoms, bands at 1 k-point): 6 s (5×5×5 k-mesh) and 7 s (128 k-points) on 4 vCPUs (AMD EPYC).", "HSE06 single point (8 atoms, 128 k-points): 8 s on 16 vCPUs (Intel Xeon).", "HSE06 single point (32 atoms, 6 k-points, cell with vacuum): 36 s on 16 vCPUs (AMD EPYC).", "Together these used 12 vCPU-hours and 5 s of an H100.", "These runs were for 7 cuts of its faces together."]}}